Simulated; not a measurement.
{"formula": "CsMg2Zn2P3", "space_group": "Pmmm", "property": "refractive index and optical absorption", "method": {"name": "r²SCAN by independent particles, moved to HSE06's gap, without excitons, local fields, phonons or spin–orbit coupling", "program": "dft", "known_error": "In our tests on 54 crystals with direct gaps over 1.2 eV, it missed the refractive index measured below the gap by 3% on average, while Abbe numbers were about a quarter too high, and absorption near the edge was often only half the measured."}, "notes": ["The onsets share the error of HSE06's gap. In our tests on 150 semiconductors to which it gave 1 to 4 eV, HSE06 missed the measured gap by 0.3 eV on average, and was up to about 1 eV too narrow in ionic ones.", "The remaining notes are on the crystal's structure and ground state.", "The gap in r²SCAN is typically 20 to 30% too narrow, by our tests."], "caution": "Some of these results are doubtful; see the notes after them.", "structure": {"cell": {"a": 4.092, "b": 4.32, "c": 10.518}, "sites": [["Cs", "1a", 0, 0, 0], ["Mg", "2s", 0.5, 0, 0.3483], ["Zn", "2r", 0, 0.5, 0.345], ["P", "1c", 0, 0, 0.5], ["P", "2t", 0.5, 0.5, 0.2266]], "relaxed_in": "r²SCAN", "starting_structure": "a calculated one from the Open Quantum Materials Database"}, "values": {"refractive_index_at_long_wavelengths": 2.74, "electronic_permittivity": 7.48, "refractive_index_at_589_nm": 3.11, "refractive_index_at_589_nm_by_polarisation": {"along a": 3.12, "along b": 3.17, "along c": 3.04}, "birefringence_at_long_wavelengths": 0.05, "birefringence_at_589_nm": 0.125, "abbe_number": null, "onset_of_direct_absorption_at_1_per_μm_eV": 1.93, "onset_above_band_gap_eV": 0.14, "onset_of_direct_absorption_at_10_per_μm_eV": 3.08, "direct_absorption_at_589_nm_per_μm": 2.1, "efficiency_of_an_ideal_solar_cell_0.5_μm_thick_by_direct_absorption_percent": 22.2}, "ground_state": {"method": "r²SCAN", "program": "dft", "energy_above_hull_meV_per_atom": 0, "magnetic_order": "none"}, "notes_on_the_results": {"notes": ["Every transition is moved up by 0.37 eV, which makes the least direct gap 1.81 eV, as in HSE06. That is also its band gap, to within 0.02 eV.", "The transition across r²SCAN's least direct gap, at Γ, is weak: its Kane energy 2|p|²/m is 0.34 eV, as a mean over polarisations (1.0 along a, 0.00 along b and 0.00 along c). The first transition at that point whose mean Kane energy is 1 eV or more lies 0.07 eV higher.", "Some polarisation reaches 1 per μm at 1.87 eV, and at 2.15 eV all of them do, a spread of 0.28 eV. By axis, it is first reached at 2.15 eV along a, 1.96 eV along b and 1.87 eV along c.", "Up to 9 eV, the mean ε₂, smoothed by 0.1 eV, has a peak of 16 at 4.6 eV.", "Light of 589 nm lies above the direct gap, so the index there is the real part of a complex one, which we haven't tested and which can change fast with the wavelength. The mean index rises by 0.2310 from 656 to 486 nm, for an Abbe number of 9.1, which doesn't count, since the crystal absorbs at or near those wavelengths.", "Sunlight (AM1.5G) offers 19.9 mA/cm² above the band gap of 1.79 eV, of which a film 500 nm thick on a mirror, with no reflection at its front, absorbs 16.2. With only the radiative loss of a perfect absorber with that gap, a film's efficiency would be 22.2%."]}, "run_times": {"this_property": ["HSE06 single point with band energies (8 atoms, 96 k-points, bands at 1 k-point): 16 s on 16 vCPUs (AMD EPYC).", "r²SCAN single point with independent-particle optics (8 atoms, 100 k-points, 50-point k-mesh for the optics, 69 bands, k·p interpolation between the k-points): 36 s on 4 vCPUs (AMD EPYC).", "r²SCAN single point with independent-particle optics (8 atoms, 100 k-points, 1 k-point for the optics, 13 empty bands): 11 s on 4 vCPUs (Intel Xeon).", "Together these used 7.4 vCPU-minutes."]}}